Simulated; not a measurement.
{"step": "I2* → 2 I*", "face": "γ-TiAl(110)", "about": "Part of a network of reactions for the thermal atomic layer deposition of TiAl on itself. The slab was cut from the crystal at rev-vdW-DF2's lattice (a = 2.808, c = 4.064 Å), and is 8.4 Å thick, with its lowest 57% of atoms held and Al outermost. Its indices are those of the usual four-atom cell, whose a is √2 times that one. In rev-vdW-DF2 it had the lowest surface energy, by only 1 to 3%, of 8 endings of 5 low-index faces that aren't polar, each in its smallest cell, at chemical potentials midway between those of the film's equilibria with its two neighbouring solids. In rev-vdW-DF2's tests of this slab with Cl, CO and an adatom, a finer k-mesh than the energies' moved an energy of adsorption by up to 0.02 eV (1.3%), a wider cell (where the site was the same) by 0.02 eV (1.4%), and more held layers by 0.09 eV (6.0%), where the percentages are of those energies' mean size. The film is taken to be this form of the crystal, though it may grow in another, or be amorphous. The clean slab has no moment in rev-vdW-DF2, but r²SCAN+rVV10 has a magnetic state that is 5 meV an atom lower, which isn't used.", "method": "Plane-wave PAW DFT in our DFT code. rev-vdW-DF2 made the structures and vibrations, from starts that learned potentials proposed, and r²SCAN+rVV10, optB88-vdW and RPBE are single points on those structures. optB88-vdW is close kin to rev-vdW-DF2, so their agreement shows little, and RPBE has no dispersion, so it binds large fragments too weakly. A star marks what is adsorbed. Each fragment is alone in its cell on a clean face, where a film that grows is crowded and rough. Energies are electronic, with no zero-point energy unless they say so. The slab is Al48Ti36, with its lowest 48 atoms held, in a cell of 1.37 nm² by 27.5 Å, with a dipole correction. Its k-mesh is 2×2 shifted for structures and 3×3 for energies, which are extrapolated from a Gaussian smearing of 0.2 eV. Each energy had a search for lower electronic states. rev-vdW-DF2's also tested for a magnet, and the other methods have spin only where it found one. Wavenumbers are with the slab held still, so by the reduced mass the stretch of a bond to one of its atoms is too low, by up to about half where that atom is much the lighter. Reactants and products are each at their lowest found, and apart, from runs that aren't among those timed here. Free molecules and solids were relaxed in rev-vdW-DF2 too, in cells and meshes of their own, and each method has one cutoff for them and the slab. Atoms count as bonded within 1.22 times the sum of their covalent radii plus 0.1 Å, and hollows of different stacking aren't told apart.", "search": "The learned potential PET-MAD began 18 scans and 40 guesses with the bonds half made, and refined the lowest, which it also tried at 24 other places. Another learned potential climbed from 32 copies of the lowest tops. DFT tried 2 of the lowest paths, and a lower one may exist. Moves between sites and conformers are taken to be faster than the step. One calculator jumped between all these structures, which is the likely cause of any warning on its trajectory's energy.", "known_errors": ["Against 15 barriers of small molecules on Ru, Rh, Ir and NiAl, derived from measurements (three are those of functionals that match molecular beams, one of them RPBE), the mean absolute error was 0.41 eV (46% of the mean size) in rev-vdW-DF2, 0.50 (55%) in r²SCAN+rVV10, 0.35 (39%) in optB88-vdW and 0.16 (18%) in RPBE. On average rev-vdW-DF2 put the 7 from the gas 0.56 eV (77%) too low, the 5 splittings on the surface 0.29 eV (31%) too low and the 3 recombinations 0.28 eV (22%) too high. In rev-vdW-DF2, 29 differences between them of over 0.2 eV (0.87 on average) were 58% off, and 86% had the right sign. So rev-vdW-DF2 missed our pass mark (0.2 eV and 25%, with differences under 50% off and 85% right in sign). RPBE met it. Trends between faces are barely tested. No measured case had a halogen, a precursor or a large ligand, or was on Mo or a silicide.", "A random 162 steps were searched again on PET-MAD alone, about three times as hard and from another seed. In rev-vdW-DF2 its top was over 0.1 eV lower (about 14% of a typical barrier) in 24, and that much higher in 11. Only 10 of the lower ones were converged saddles that lead to the products, and those were at most 0.5 eV lower.", "As a test of the program alone, VASP made r²SCAN+rVV10 single points on the same structures for 1099 steps of smaller fragments without spin. Its barriers differed from our DFT code's by a mean 0.004 eV (0.6% of their mean size), and by at most 0.03."], "outcome": "The top is a saddle that was converged on DFT's forces, with a negative curvature along its mode. DFT relaxations from its two sides gave the structures before and after it. Those could stop at 0.05 eV/Å, so either may be a shelf and no true minimum. The saddle's mode hardly changes the reacting I–I distance, so it's mainly another motion, such as a turn, a slide or an approach to the slab.", "top_above_the_reactants_eV": {"r²SCAN+rVV10": 0.19, "optB88-vdW": 0.14, "RPBE": 0.17}, "top_above_the_free_molecule_eV": {"r²SCAN+rVV10": -1.14, "optB88-vdW": -1.2, "RPBE": -0.73, "signs": "agree"}, "reaction_energy_eV": {"rev-vdW-DF2": -1.66, "r²SCAN+rVV10": -1.79, "optB88-vdW": -1.67, "RPBE": -1.48, "range": "0.31 eV, 19% of their mean size (0.13 eV without RPBE)", "signs": "agree"}, "rates": {"about": "By transition-state theory, at kT/h over the highest in free energy of the top and the two sides, with no tunnelling, diffusion or count of equivalent paths. Where two fragments meet, a constant is per site, and is to be multiplied by both coverages. The adsorbate's atoms vibrate harmonically on a rigid slab, with imaginary modes and those under 50 cm⁻¹ raised to that, which understates the entropy of what is loosely bound.", "°C": [200, 300, 400], "forward": {"rev-vdW-DF2_zero_point_change_to_the_top_eV": 0.0, "rev-vdW-DF2_prefactor_over_the_top_at_300_°C_per_s": "1.8e+12", "log10_rate_constant_per_s": {"rev-vdW-DF2": [10.8, 11.1, 11.3], "r²SCAN+rVV10": [10.3, 10.6, 10.9], "optB88-vdW": [10.8, 11.0, 11.2], "RPBE": [10.5, 10.8, 11.0], "range": [0.5, 0.5, 0.4], "range_without_RPBE": [0.5, 0.5, 0.4]}}, "backward": {"rev-vdW-DF2_zero_point_change_to_the_top_eV": 0.0, "rev-vdW-DF2_prefactor_over_the_top_at_300_°C_per_s": "1.6e+12", "log10_rate_constant_per_s": {"rev-vdW-DF2": [-6.8, -3.5, -1.2], "r²SCAN+rVV10": [-8.8, -5.1, -2.5], "optB88-vdW": [-7.0, -3.6, -1.3], "RPBE": [-5.3, -2.2, -0.1], "range": [3.5, 2.9, 2.4], "range_without_RPBE": [2.0, 1.6, 1.3]}}, "from_the_gas": {"about": "Of an ideal gas that is trapped at every collision, and then either leaves or takes this step, on 15 sites a nm².", "collisions_per_site_and_s_at_10_Pa": [5100.0, 4600.0, 4200.0], "log10_chance_per_collision": {"rev-vdW-DF2": [0.0, 0.0, 0.0], "r²SCAN+rVV10": [0.0, 0.0, 0.0], "optB88-vdW": [0.0, 0.0, 0.0], "RPBE": [0.0, 0.0, 0.0], "range": [0.0, 0.0, 0.0], "range_without_RPBE": [0.0, 0.0, 0.0]}}}, "in_rev-vdW-DF2": {"apart": {"I2*": "I to 2 Al", "I*": "I to 2 Al"}, "along_the_path": {"before": {"parting_I1–I2_Å": 3.06, "bonded": "I to 2 Al"}, "top": {"eV_against_the_top_on_the_structures_mesh": 0.0, "parting_I1–I2_Å": 3.02, "bonded": "I to 1 Al"}, "after": {"eV_against_the_top_on_the_structures_mesh": -1.72, "parting_I1–I2_Å": 4.65, "bonded": "I to 2 Al; I to 2 Al and 2 Ti"}}, "at_the_top": {"bonds_to_the_slab_Å": {"I2–Al(s)": [2.74]}, "own_bonds_Å": {"I1–I2": 3.02}, "bader_charge_e": -0.72, "bader_charges_e": {"I1": -0.32, "I2": -0.4}, "work_function_eV": {"clean": 4.29, "with_it": 5.5}, "largest_move_of_a_slab_atom_Å": 0.12, "wavenumbers_cm-1": "42i 6 7 39 73 117", "structure_Å": "I1 0.00 0.00 5.21; I2 0.22 0.19 2.20; Al(s) -1.25 -0.64 0.05"}}, "notes": ["No barrier was sought between the gas and its adsorbed state."], "run_times": ["a search for a fragment's poses with the learned potential PET-MAD (86 atoms): 221 s on 16 vCPUs (AMD EPYC).", "a search for a step's saddles with the learned potential PET-MAD (86 atoms): 895 s on 16 vCPUs (AMD EPYC).", "rev-vdW-DF2 search for a saddle and its ends in our DFT code, with the learned potential PET-MAD choosing the steps, 2 runs (86 atoms): 252 to 684 s each on 16 vCPUs (AMD EPYC).", "rev-vdW-DF2 relaxation of a slab in our DFT code (84 atoms): 24 s on 16 vCPUs (AMD EPYC).", "rev-vdW-DF2 single point on a slab in our DFT code, with a search for lower electronic states, 3 runs (84 to 86 atoms): 22 to 315 s each on 16 vCPUs (AMD EPYC).", "r²SCAN+rVV10 single point on a slab in our DFT code, with a search for lower electronic states, 2 runs (84 to 86 atoms): 122 to 129 s each on 16 vCPUs (AMD EPYC).", "optB88-vdW single point on a slab in our DFT code, with a search for lower electronic states, 2 runs (84 to 86 atoms): 37 to 52 s each on 16 vCPUs (AMD EPYC).", "RPBE single point on a slab in our DFT code, with a search for lower electronic states, 2 runs (84 to 86 atoms): 27 to 34 s each on 16 vCPUs (AMD EPYC).", "searches for saddles and their ends with a learned potential, and not DFT (86 atoms): 16 s on one shared H100.", "rev-vdW-DF2 force constants of an adsorbate by finite differences in our DFT code (86 atoms): 141 s on 16 vCPUs (AMD EPYC)."]}